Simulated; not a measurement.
{"formula": "NbRuP", "space_group": "Pnma", "property": "surface energy and work function", "of": {"face": "(2 1 0)", "termination": "P, with Nb at 0.21 Å beneath it as cut"}, "method": {"name": "r²SCAN on a slab", "program": "dft", "known_error": "In our r²SCAN tests, work functions were 0.2 eV too low on average and up to 0.7 (37 faces of 16 crystals), and five elements' mean surface energies within 21% of measurement; compounds' are untested."}, "notes": ["The surface stress is rough: in our test on one face of a metal, it went from 0.8 to 1.9 N/m with the mesh and the thickness.", "The slab is bare and stoichiometric. A learned potential (PET-OMat) chose its cut and starting positions, from which r²SCAN relaxed it. A reconstruction may have been missed, and no other thickness was tried."], "values": {"surface_energy_J_per_m2": 2.14, "work_function_eV": 4.4, "tensile_surface_stress_averaged_over_directions_N_per_m": 2.9, "outer_atoms_move_out_from_slab_middle_A": {"P": -0.03}}, "structure": {"cell": {"a": 6.344, "b": 3.718, "c": 7.166}, "sites": [["Nb", "4c", 0.0241, 0.25, 0.172], ["Ru", "4c", 0.1449, 0.25, 0.5625], ["P", "4c", 0.27, 0.25, 0.8758]], "relaxed_in": "r²SCAN", "starting_structure": "a calculated one from the Materials Project", "slab": {"atoms": 60, "thickness_A": 12.1, "surface_cell": {"a": 7.17, "b": 9.77, "gamma": 90.0}}}, "ground_state": {"method": "r²SCAN", "program": "dft", "energy_above_hull_meV_per_atom": 0, "magnetic_order": "none"}, "notes_on_the_results": {"notes": ["The cut breaks 17.1 Nb–Ru (2.87 to 2.93 Å), 11.4 Nb–P (2.66 to 2.70 Å), 11.4 Ru–P (2.35 to 2.42 Å), 8.6 Nb–Nb (3.10 to 3.36 Å) and 2.9 Ru–Ru (2.76 Å) bonds per nm², for the two new faces together."]}, "run_times": {"this_property": ["The learned potential PET-OMat, first guess at the structure, which DFT may not use (12 atoms): 10 s on 4 vCPUs (AMD EPYC).", "The learned potential PET-OMat, screening and relaxations of candidate slabs, 3 runs (at most 112 atoms): from 38 s (1 face) to 2.2 min (13 faces) on 16 vCPUs, summing to 3.5 min.", "r²SCAN relaxation in a fixed cell, 4 runs (cell with vacuum): from 28 s (24 atoms, 60 k-points, 7 steps) to 76 s (60 atoms, 24 k-points, 6 steps) on 16 vCPUs (AMD EPYC), summing to 2.9 min.", "r²SCAN single point, 7 runs: from 14 s (12 atoms, 1,350 k-points) to 85 s (60 atoms, 48 k-points, cell with vacuum) on 16 vCPUs (AMD EPYC), summing to 3.8 min.", "Together these used 2.7 vCPU-hours.", "These runs were for 4 cuts of its faces together."]}}